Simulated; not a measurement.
{"formula": "Rb2Ba2UO6", "space_group": "C2/m", "property": "effective masses", "method": {"name": "r²SCAN without spin–orbit coupling or phonons, as the bare bands' conductivity masses, averaged over each edge's carriers at 300 K", "program": "The DFT code and BoltzTraP2 26.3.1"}, "notes": ["A carrier's mass is the harmonic mean over directions.", "The distance to the next band is the least at one k-point, among the states within 0.1 eV of the edge.", "A density-of-states mass gives the effective density of states at 300 K, and can lie under the conductivity mass where a band isn't parabolic.", "Values are capped at 50 mₑ. A heavier mass is only rough, and the interpolation's noise can make it far too light.", "In reality an actinide's 5f bands are much changed by spin–orbit coupling and by correlation, which are left out, so the figures for any edge that is made of them are only a rough guide.", "Coordinates of k are in the reciprocal axes of the conventional cell.", "The remaining notes are on the crystal's structure and ground state.", "Where empty 5f levels set the gap, that in r²SCAN can be far narrower than a hybrid functional's, and we haven't tested it against measurement.", "With spin–orbit coupling a gap in r²SCAN is usually too narrow, so it needn't be nearer the real one than the gap without."], "caution": "Some of these results are doubtful; see the notes after them.", "structure": {"cell": {"a": 6.713, "b": 11.151, "c": 6.854, "beta": 107.07}, "sites": [["Rb", "4g", 0, 0.1655, 0], ["Ba", "4h", 0, 0.3383, 0.5], ["U", "2c", 0, 0, 0.5], ["O", "4i", 0.2005, 0, 0.3177], ["O", "8j", 0.1838, 0.14, 0.6693]], "relaxed_in": "r²SCAN", "starting_structure": "a calculated one from the Alexandria database"}, "values": {"electron_mass_mₑ": "over 50", "electron_masses_by_direction_mₑ": {"along b": "over 50", "at 2° from a": "over 50", "at 2° from the normal to the ab plane": "over 50"}, "electron_density_of_states_mass_mₑ": 29, "effective_density_of_conduction_states_at_300_K_per_cm3": 4e+21, "conduction_bottom_at": "zone-boundary point k = (0, 1, 0)", "distance_to_the_next_conduction_band_eV": 0.69, "hole_mass_mₑ": 3.4, "hole_masses_by_direction_mₑ": {"at 13° from a": 2.2, "along b": 4.4, "at 13° from the normal to the ab plane": 5.0}, "hole_density_of_states_mass_mₑ": 4.1, "effective_density_of_valence_states_at_300_K_per_cm3": 2.1e+20, "valence_top_at": "zone-boundary point k = (0, 1, 0)", "distance_to_the_next_valence_band_eV": 0.05}, "ground_state": {"method": "r²SCAN", "program": "dft", "energy_above_hull_meV_per_atom": 28, "magnetic_order": "none"}, "notes_on_the_results": {"notes": ["Electrons, whose edge lies at the zone-boundary point k = (0, 1, 0): 62 mₑ along b, 140 at 2° from a and 1300 at 2° from the normal to the ab plane, with a harmonic mean of 130. Their density-of-states mass, with all bands and valleys, is 29.5 mₑ. At the edge's own wavevector, the next band lies 0.69 eV higher. Among the states within 0.1 eV of the edge, that vertical distance is no smaller."], "on_the_method": {"known_error": "We have no test on bands as narrow as its electrons' and holes', whose masses depend strongly on the functional, and whose real carriers often hop as small polarons."}}, "run_times": {"this_property": ["r²SCAN single point with band energies (11 atoms, 36 k-points, bands at 67 k-points): 22 s on 4 vCPUs (Intel Xeon).", "r²SCAN single point with band energies, 4 runs (11 atoms, 36 k-points): from 16 s to 19 s (both of those: bands at 320 k-points) on 16 vCPUs (Intel Xeon), summing to 71 s.", "BoltzTraP2, band interpolation and Boltzmann transport (11 atoms, 5 bands, 471 irreducible k-points): 8 s on 4 vCPUs (AMD EPYC).", "Together these used 21 vCPU-minutes."]}}